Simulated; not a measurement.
{"formula": "CsK2AlO3", "space_group": "C2/m", "property": "band gap", "method": {"name": "HSE06, without phonons or spin–orbit coupling, but for the values that name the coupling", "program": "dft", "known_error": "In our tests on crystals other than halides to which it gave 4 to 6 eV, HSE06 missed 14 measured band gaps by 0.4 eV on average, nearly always too narrow, and 28 edges of absorption by as much, either way."}, "notes": ["Coordinates of k are in the reciprocal axes of the conventional cell."], "structure": {"cell": {"a": 6.838, "b": 11.49, "c": 6.929, "beta": 104.22}, "sites": [["Cs", "4g", 0, 0.2103, 0], ["K", "4h", 0, 0.2859, 0.5], ["K", "4i", 0.1371, 0, 0.3641], ["Al", "4i", 0.3584, 0, 0.8353], ["O", "4i", 0.3653, 0, 0.1021], ["O", "8j", 0.2446, 0.1242, 0.7066]], "relaxed_in": "r²SCAN", "starting_structure": "a calculated one, made by putting other elements into a structure from the Materials Project or the Crystallography Open Database and relaxing it with the learned potential PET-OMat"}, "values": {"band_gap_eV": 4.51, "gap_type": "direct", "valence_top_at": "Γ", "conduction_bottom_at": "Γ", "least_direct_gap_eV": 4.51, "band_gap_with_spin_orbit_eV": 4.51}, "ground_state": {"method": "r²SCAN", "program": "dft", "energy_above_hull_meV_per_atom": 3, "band_gap_eV": 3.61, "magnetic_order": "none"}, "notes_on_the_results": {"notes": ["The valence bands are as high at the zone-boundary point k = (0, 1, 0.5), to within 0.01 eV.", "Spin–orbit coupling doesn't change the gap in r²SCAN on this structure, and so is taken not to change HSE06's."]}, "run_times": {"this_property": ["HSE06 single point with band energies (14 atoms, 3×3×3 k-mesh, bands at 5 k-points): 15 s on 16 vCPUs (AMD EPYC).", "r²SCAN+SOC single point with band energies (14 atoms, 36 k-points, with a search for the band edges over many further k-points): 13 s on 16 vCPUs (AMD EPYC).", "Together these used 7.5 vCPU-minutes.", "Of these, the runs added for a study of the band edges with spin–orbit coupling (methods run: r²SCAN+SOC) used 3.5 vCPU-minutes.", "A calculation may also rest on runs that weren't added for it."]}}